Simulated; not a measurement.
{"material": "CrB on Si(111)", "family": "metallic compounds on silicon and germanium", "design": {"semiconductor": "Si", "face": "(111)", "contact": "CrB"}, "name": "CrB on Si(111)", "semiconductor": "Si", "semiconductor_face": "(111)", "contact": "CrB", "contact_structure": "relaxed from COD 9008948", "contact_space_group": "Cmcm", "spin": "none, so any magnetic order is left out", "terminating_element": null, "segregated_element": null, "method": "Periodic cells of alternating semiconductor and contact, each with two interfaces and its own orientation of the contact, which takes the strain. The learned potential PET-MAD chose each cell's endings and arrangement. Our DFT code then relaxed all but the semiconductor's middle in r²SCAN (PAW, 480 eV). A barrier joins r²SCAN's Fermi level to the bulk's HSE06 band edges through the electrostatic potential in that middle, with spin–orbit coupling in the valence edge. It and the interface energy are means of the cell's two interfaces. The interface energy is against the bulk semiconductor and the strained contact, whose strain energy is the learned potential's, at the chemical potentials given, which are in the middle of any range that is left free, and against the pure element for any added atoms. That with no reservoir has each cell at the potentials that favour it least, of those that the two crystals allow. A relaxation has settled once its forces are under 0.12 eV/Å and the next step promises under 0.03 eV, or once they are under 0.35 eV/Å and two steps have gained under 0.03 eV.", "check_against_measurements": {"summary": "This method failed its comparison with measurements on such contacts. Against published barriers of 12 compound contacts on Si and Ge, half of them sputtered nitrides and most with one reading, it was 0.30 eV off (root mean square). The difference between two contacts was 0.36 eV off, which is worse than the 0.26 eV of predicting none, and had the right sign in only 7 of 18 pairs that differ by 0.2 eV or more. Three of the nitrides, including the worst miss, had an amorphous layer at the interface, which the calculation lacks, but it fails without them too. SiGe and interface energies are unchecked. So these values are this method's, and aren't known to be a real contact's.", "properties": {}}, "notes": ["with one cell, the barrier is that of the arrangement found, and another search could give a different one", "every interface is clean and at 0 K; the search lets the outer 3 to 4 Å of each crystal mix, which for a reactive metal can take up most or all of the contact, as that may be only 11 Å thick", "the search is short and can miss the lowest arrangement, and the barriers have no image lowering or band bending", "the k-mesh is shifted to leave out the zone's centre, so states at a band's very edge aren't sampled; a negative barrier means that the Fermi level lies in the band, and its size is rough", "VASP supplied the band edges' small steps from the k-mesh to the true extrema, and the spin–orbit shift"], "electron_barrier_eV": 0.57, "hole_barrier_eV": 0.55, "hse06_band_gap_eV": 1.12, "interface_energy_J_per_m2": 2.04, "interface_energy_with_no_reservoir_J_per_m2": 2.08, "values_are": "means over the cells", "cells_without_a_result": 0, "barrier_standard_error_eV": 0.14, "barrier_standard_error_is": "from the 0.14 eV by which such a contact's cells usually scatter", "chemical_potentials_against_the_elements_eV": {"Si": 0.0, "Cr": -0.54, "B": -0.54}, "cells": [{"contact_face": "(001)", "contact_strains_percent": [2.0, -1.3], "area_angstrom2": 102.5, "formula": "B80Cr81Si119", "electron_barrier_eV": 0.57, "hole_barrier_eV": 0.55, "interface_energy_J_per_m2": 2.04, "k_mesh": [4, 2, 1], "largest_force_eV_per_angstrom": 0.093, "relaxation_settled": true, "thickest_mixed_layer_angstrom": 0.0, "contact_atoms": 161, "contact_atoms_over_3.6_angstrom_from_the_semiconductors": 93, "structure_from_the_learned_potential": {"lattice_angstrom": [[-7.693, 0.0, 0.0], [3.846, -13.324, 0.0], [-2.266, -4.143, 35.814]], "species": ["Cr", "Cr", "B", "Cr", "B", "Cr", "Cr", "Cr", "Cr", "B", "B", "Cr", "Cr", "B", "B", "B", "B", "B", "Cr", "Cr", "Cr", "Cr", "Cr", "Cr", "Cr", "Cr", "Cr", "B", "B", "B", "B", "B", "B", "B", "B", "B", "Cr", "Cr", "Cr", "Cr", "Cr", "B", "B", "B", "Cr", "Cr", "B", "B", "B", "B", "B", "Cr", "B", "Cr", "Si", "Si", "Si", "Si", "Si", "Si", "Si", "Si", "Si", "Si", "Si", "Si", "Si", "Si", "Si", "Si", "Si", "Si", "Si", "Si", "Si", "Si", "Si", "Si", "Si", "Si", "Si", "Si", "Si", "Si", "Si", "Si", "Si", "Si", "Si", "Si", "Si", "Si", "Si", "Si", "Si", "Si", "Si", "Si", "Si", "Si", "Si", "Si", "Si", "Si", "Si", "Si", "Si", "Si", "Si", "Si", "Si", "Si", "Si", "Si", "Si", "Si", "Si", "Si", "Si", "Si", "Si", "Si", "Si", "Si", "Si", "Si", "Si", "Si", "Si", "Si", "Si", "Si", "Si", "Si", "Si", "Si", "Si", "Si", "Si", "Si", "Si", "Si", "Si", "Si", "Si", "Si", "Si", "Si", "Si", "Si", "Si", "Si", "Si", "Si", "Si", "Si", "Si", "Si", "Si", "Si", "Si", "Si", "Si", "Si", "Si", "Si", "Si", "Si", "Si", "Si", "Si", "Si", "Si", "Cr", "Cr", "B", "Cr", "Cr", "Cr", "B", "B", "B", "Cr", "B", "Cr", "B", "B", "B", "Cr", "Cr", "B", "B", "B", "B", "B", "B", "B", "B", "B", "Cr", "Cr", "Cr", "Cr", "Cr", "Cr", "Cr", "Cr", "Cr", "B", "Cr", "Cr", "Cr", "B", "B", "B", "Cr", "Cr", "B", "Cr", "Cr", "B", "B", "Cr", "B", "B", "Cr", "B", "B", "B", "B", "B", "B", "B", "B", "B", "Cr", "Cr", "Cr", "Cr", "Cr", "Cr", "Cr", "Cr", "Cr", "B", "B", "B", "B", "B", "B", "B", "B", "B", "Cr", "Cr", "Cr", "Cr", "Cr", "Cr", "Cr", "Cr", "Cr", "B", "B", "B", "B", "B", "B", "B", "B", "B", "Cr", "Cr", "Cr", "Cr", "Cr", "Cr", "Cr", "Cr", "Cr"], "cartesian_positions_angstrom": [[-3.302, -5.903, -14.95], [0.544, -7.387, -14.949], [-4.918, -4.424, -14.945], [0.548, -4.421, -14.932], [-1.069, -8.866, -14.942], [-3.296, -8.868, -14.932], [-3.294, -2.94, -14.925], [0.554, -10.345, -14.923], [-7.142, -1.458, -14.919], [-4.911, -7.386, -14.938], [-1.066, -5.904, -14.937], [-3.294, -11.826, -14.919], [-3.291, 0.022, -14.913], [-1.057, -2.942, -14.924], [-4.905, -1.454, -14.919], [-1.058, -11.829, -14.917], [2.791, -10.345, -14.924], [-1.058, 0.021, -14.914], [-5.54, -2.944, -13.545], [-1.692, -10.341, -13.54], [-1.688, -4.43, -13.528], [2.16, -8.855, -13.528], [-5.522, 0.02, -13.5], [-5.544, -5.91, -13.509], [-1.695, -7.38, -13.507], [-1.677, -1.475, -13.498], [2.171, -11.811, -13.495], [-3.921, -4.421, -13.482], [-0.072, -8.868, -13.475], [-0.058, -5.898, -13.467], [-3.902, -7.388, -13.466], [-3.898, -1.474, -13.444], [-0.042, -2.947, -13.444], [-0.053, -11.81, -13.438], [-0.024, 0.019, -13.446], [-3.886, -10.341, -13.442], [-3.254, -5.883, -12.144], [0.593, -7.397, -12.144], [-3.332, -2.998, -12.074], [-3.284, 0.021, -12.066], [0.515, -10.289, -12.06], [-1.081, 0.015, -12.065], [-4.939, -4.484, -12.052], [-1.091, -8.805, -12.043], [0.532, -4.438, -12.034], [-3.31, -8.846, -12.037], [-1.061, -2.976, -12.017], [2.787, -10.298, -12.019], [-1.07, -6.004, -11.997], [-4.913, -7.28, -11.999], [-4.894, -1.52, -11.974], [-7.12, -1.463, -11.975], [-1.05, -11.775, -11.964], [-3.279, -11.827, -11.958], [2.037, -11.764, -10.824], [-1.823, -1.52, -10.791], [-5.609, -3.091, -10.747], [-1.777, -4.418, -10.741], [2.067, -8.851, -10.733], [-1.76, -10.204, -10.737], [-5.254, 0.001, -10.66], [-3.6, -7.224, -10.343], [0.237, -6.055, -10.338], [-7.622, 0.003, -10.187], [-1.885, -3.388, -8.424], [-4.046, -0.018, -8.4], [1.992, -9.861, -8.415], [-5.688, -3.284, -8.342], [-1.845, -10.036, -8.323], [-3.844, -6.742, -8.104], [-0.021, -6.595, -8.111], [-0.11, 0.001, -7.947], [1.746, -12.133, -7.567], [-3.786, -2.211, -7.532], [0.046, -8.877, -7.499], [0.014, -2.302, -7.476], [-5.747, -5.499, -7.464], [-1.96, -5.515, -7.416], [-3.772, -8.964, -7.428], [-1.967, -12.203, -7.406], [0.0, -2.221, -5.104], [1.923, -12.214, -5.104], [0.0, -8.883, -5.104], [-3.846, -2.221, -5.104], [-1.923, -12.214, -5.104], [-3.846, -8.883, -5.104], [-5.77, -5.552, -5.104], [-1.923, -5.552, -5.104], [-5.77, -1.11, -4.318], [-3.846, -11.104, -4.318], [1.923, -7.773, -4.318], [-1.923, -1.11, -4.318], [0.0, -11.104, -4.318], [-1.923, -7.773, -4.318], [-3.846, -4.442, -4.318], [0.0, -4.442, -4.318], [-5.77, -1.11, -1.963], [-3.846, -11.104, -1.963], [1.923, -7.773, -1.963], [-1.923, -1.11, -1.963], [0.0, -11.104, -1.963], [-1.923, -7.773, -1.963], [-3.846, -4.442, -1.963], [0.0, -4.442, -1.963], [-3.846, 0.0, -1.178], [-1.923, -9.993, -1.178], [-3.846, -6.662, -1.178], [0.0, 0.0, -1.178], [1.923, -9.993, -1.178], [0.0, -6.662, -1.178], [-1.923, -3.331, -1.178], [-5.77, -3.331, -1.178], [-3.846, 0.0, 1.178], [-1.923, -9.993, 1.178], [-3.846, -6.662, 1.178], [0.0, 0.0, 1.178], [1.923, -9.993, 1.178], [0.0, -6.662, 1.178], [-1.923, -3.331, 1.178], [-5.77, -3.331, 1.178], [1.923, -12.214, 1.963], [0.0, -8.883, 1.963], [-1.923, -5.552, 1.963], [-1.923, -12.214, 1.963], [-3.846, -8.883, 1.963], [-5.77, -5.552, 1.963], [0.0, -2.221, 1.963], [-3.846, -2.221, 1.963], [1.923, -12.214, 4.318], [0.0, -8.883, 4.318], [-1.923, -5.552, 4.318], [-1.923, -12.214, 4.318], [-3.846, -8.883, 4.318], [-5.77, -5.552, 4.318], [0.0, -2.221, 4.318], [-3.846, -2.221, 4.318], [-3.846, -11.104, 5.104], [1.923, -7.773, 5.104], [0.0, -4.442, 5.104], [0.0, -11.104, 5.104], [-1.923, -7.773, 5.104], [-3.846, -4.442, 5.104], [-5.77, -1.11, 5.104], [-1.923, -1.11, 5.104], [-3.84, -11.119, 7.368], [-0.036, -4.521, 7.431], [-0.011, -11.158, 7.44], [-5.707, -1.072, 7.449], [-3.898, -4.462, 7.445], [-1.918, -7.687, 7.495], [-1.905, -1.085, 7.58], [1.964, -7.805, 7.588], [-1.93, -9.959, 8.062], [-5.849, -3.302, 8.109], [-1.943, -3.398, 8.174], [1.927, -10.125, 8.212], [-3.742, -13.291, 8.264], [-3.838, -6.601, 8.434], [-0.001, -13.31, 8.436], [0.057, -6.693, 8.453], [1.54, -5.494, 10.305], [-2.236, -9.949, 10.327], [-6.104, -2.784, 10.35], [2.037, -11.098, 10.369], [-3.564, -12.228, 10.393], [-1.835, -3.987, 10.415], [-3.818, -5.77, 10.795], [-0.065, -12.892, 10.871], [-0.263, -7.084, 10.906], [-4.15, -8.644, 10.96], [-3.848, -2.588, 10.98], [-0.236, -1.313, 10.992], [-0.019, -10.3, 11.308], [-1.837, -11.568, 12.077], [2.154, -12.951, 12.132], [0.473, -5.547, 12.156], [-1.743, -5.621, 12.156], [-5.598, -7.061, 12.162], [-5.523, -4.153, 12.187], [-3.303, -1.052, 12.179], [-3.343, -7.117, 12.203], [-3.321, -4.174, 12.206], [-1.716, -8.6, 12.205], [0.502, -8.527, 12.212], [-5.548, -1.203, 12.21], [-3.369, -13.047, 12.215], [0.492, -2.778, 12.246], [-3.393, -10.108, 12.257], [-1.721, -2.639, 12.275], [2.142, -9.969, 12.374], [1.499, -11.534, 13.59], [-2.318, -13.013, 13.606], [1.522, -5.615, 13.615], [-2.305, -1.119, 13.618], [-2.313, -7.089, 13.627], [-2.322, -10.074, 13.633], [-6.152, -2.66, 13.641], [-2.3, -4.149, 13.64], [1.507, -8.512, 13.669], [-3.926, -2.632, 13.669], [-0.098, -1.174, 13.676], [-0.119, -13.014, 13.691], [-3.953, -8.565, 13.698], [-0.096, -4.147, 13.704], [-3.977, -11.531, 13.705], [-3.946, -5.621, 13.712], [-0.112, -7.061, 13.712], [-0.117, -10.03, 13.72], [0.512, -11.53, 15.066], [-1.711, -11.536, 15.078], [2.133, -13.003, 15.085], [-5.557, -1.16, 15.088], [-3.326, -1.158, 15.088], [-3.326, -4.121, 15.099], [-3.326, -13.016, 15.095], [-1.72, -8.57, 15.106], [-1.713, -5.608, 15.108], [0.524, -2.65, 15.104], [-1.715, -2.643, 15.104], [-5.555, -4.13, 15.108], [0.528, -5.606, 15.109], [-3.323, -7.085, 15.11], [-5.559, -7.074, 15.115], [-3.332, -10.05, 15.109], [0.503, -8.555, 15.12], [2.116, -10.043, 15.121], [-2.319, -10.051, 16.547], [1.526, -8.561, 16.554], [-2.316, -13.013, 16.539], [1.523, -11.531, 16.535], [-6.159, -2.644, 16.547], [-2.317, -1.162, 16.54], [1.532, -5.6, 16.556], [-2.316, -4.122, 16.55], [-2.317, -7.086, 16.554], [-0.095, -10.052, 16.552], [-3.942, -8.563, 16.55], [-0.09, -13.006, 16.538], [-3.941, -11.532, 16.543], [-3.936, -2.64, 16.544], [-0.091, -1.166, 16.543], [-3.934, -5.601, 16.554], [-0.09, -4.124, 16.552], [-0.093, -7.077, 16.558], [-3.339, -10.048, 17.99], [0.507, -8.564, 17.994], [-3.335, -13.012, 17.987], [0.509, -11.532, 17.986], [0.515, -2.645, 17.995], [-3.334, -1.164, 17.99], [0.514, -5.598, 18.0], [-3.334, -4.12, 17.998], [-3.336, -7.082, 17.998], [2.128, -10.049, 17.991], [-1.717, -8.564, 17.992], [2.132, -13.01, 17.986], [-1.716, -11.531, 17.983], [-1.713, -2.643, 17.997], [-5.559, -1.166, 17.988], [-1.713, -5.6, 18.0], [-5.558, -4.12, 17.996], [-5.561, -7.08, 17.995], [-2.32, -10.047, 19.432], [1.529, -8.563, 19.433], [-2.317, -13.013, 19.431], [1.528, -11.531, 19.431], [-6.16, -2.644, 19.446], [-2.316, -1.165, 19.439], [1.533, -5.598, 19.448], [-2.316, -4.122, 19.446], [-2.316, -7.082, 19.442], [-0.097, -10.048, 19.431], [-3.94, -8.563, 19.437], [-0.092, -13.011, 19.434], [-3.942, -11.529, 19.43], [-3.937, -2.641, 19.446], [-0.089, -1.167, 19.436], [-3.936, -5.6, 19.448], [-0.088, -4.12, 19.447], [-0.09, -7.077, 19.438]]}, "structure_relaxed_in_r2scan": {"lattice_angstrom": [[-7.693, 0.0, 0.0], [3.846, -13.324, 0.0], [-2.277, -4.138, 35.84]], "species": ["Cr", "Cr", "B", "Cr", "B", "Cr", "Cr", "Cr", "Cr", "B", "B", "Cr", "Cr", "B", "B", "B", "B", "B", "Cr", "Cr", "Cr", "Cr", "Cr", "Cr", "Cr", "Cr", "Cr", "B", "B", "B", "B", "B", "B", "B", "B", "B", "Cr", "Cr", "Cr", "Cr", "Cr", "B", "B", "B", "Cr", "Cr", "B", "B", "B", "B", "B", "Cr", "B", "Cr", "Si", "Si", "Si", "Si", "Si", "Si", "Si", "Si", "Si", "Si", "Si", "Si", "Si", "Si", "Si", "Si", "Si", "Si", "Si", "Si", "Si", "Si", "Si", "Si", "Si", "Si", "Si", "Si", "Si", "Si", "Si", "Si", "Si", "Si", "Si", "Si", "Si", "Si", "Si", "Si", "Si", "Si", "Si", "Si", "Si", "Si", "Si", "Si", "Si", "Si", "Si", "Si", "Si", "Si", "Si", "Si", "Si", "Si", "Si", "Si", "Si", "Si", "Si", "Si", "Si", "Si", "Si", "Si", "Si", "Si", "Si", "Si", "Si", "Si", "Si", "Si", "Si", "Si", "Si", "Si", "Si", "Si", "Si", "Si", "Si", "Si", "Si", "Si", "Si", "Si", "Si", "Si", "Si", "Si", "Si", "Si", "Si", "Si", "Si", "Si", "Si", "Si", "Si", "Si", "Si", "Si", "Si", "Si", "Si", "Si", "Si", "Si", "Si", "Si", "Si", "Si", "Si", "Si", "Si", "Cr", "Cr", "B", "Cr", "Cr", "Cr", "B", "B", "B", "Cr", "B", "Cr", "B", "B", "B", "Cr", "Cr", "B", "B", "B", "B", "B", "B", "B", "B", "B", "Cr", "Cr", "Cr", "Cr", "Cr", "Cr", "Cr", "Cr", "Cr", "B", "Cr", "Cr", "Cr", "B", "B", "B", "Cr", "Cr", "B", "Cr", "Cr", "B", "B", "Cr", "B", "B", "Cr", "B", "B", "B", "B", "B", "B", "B", "B", "B", "Cr", "Cr", "Cr", "Cr", "Cr", "Cr", "Cr", "Cr", "Cr", "B", "B", "B", "B", "B", "B", "B", "B", "B", "Cr", "Cr", "Cr", "Cr", "Cr", "Cr", "Cr", "Cr", "Cr", "B", "B", "B", "B", "B", "B", "B", "B", "B", "Cr", "Cr", "Cr", "Cr", "Cr", "Cr", "Cr", "Cr", "Cr"], "cartesian_positions_angstrom": [[-3.29, -5.911, -14.943], [0.555, -7.383, -14.949], [-4.895, -4.432, -14.961], [0.554, -4.432, -14.933], [-1.049, -8.868, -14.96], [-3.294, -8.86, -14.936], [-3.287, -2.943, -14.916], [0.564, -10.35, -14.912], [-7.133, -1.452, -14.925], [-4.896, -7.384, -14.953], [-1.052, -5.912, -14.953], [-3.285, -11.84, -14.922], [-3.28, 0.019, -14.902], [-1.046, -2.943, -14.943], [-4.887, -1.458, -14.929], [-1.039, -11.832, -14.928], [2.804, -10.351, -14.941], [-1.041, 0.018, -14.926], [-5.526, -2.96, -13.58], [-1.676, -10.339, -13.572], [-1.66, -4.434, -13.551], [2.185, -8.858, -13.554], [-5.508, 0.014, -13.539], [-5.527, -5.904, -13.542], [-1.68, -7.393, -13.544], [-1.654, -1.479, -13.517], [2.196, -11.814, -13.508], [-3.909, -4.425, -13.481], [-0.061, -8.867, -13.479], [-0.049, -5.909, -13.48], [-3.895, -7.388, -13.477], [-3.892, -1.476, -13.437], [-0.032, -2.943, -13.455], [-0.046, -11.818, -13.433], [-0.009, 0.015, -13.445], [-3.874, -10.348, -13.452], [-3.234, -5.903, -12.159], [0.612, -7.391, -12.153], [-3.321, -2.996, -12.074], [-3.282, 0.01, -12.033], [0.528, -10.296, -12.067], [-1.079, 0.005, -12.077], [-4.925, -4.498, -12.054], [-1.078, -8.799, -12.051], [0.552, -4.452, -12.051], [-3.292, -8.844, -12.046], [-1.05, -2.995, -12.051], [2.804, -10.291, -12.045], [-1.057, -6.04, -12.019], [-4.902, -7.256, -12.013], [-4.905, -1.535, -11.988], [-7.118, -1.48, -11.965], [-1.058, -11.767, -11.984], [-3.268, -11.822, -11.956], [2.074, -11.744, -10.828], [-1.772, -1.571, -10.778], [-5.584, -3.125, -10.747], [-1.772, -4.467, -10.775], [2.078, -8.822, -10.757], [-1.727, -10.18, -10.739], [-5.272, 0.002, -10.707], [-3.6, -7.216, -10.34], [0.23, -6.061, -10.339], [-7.619, 0.0, -10.173], [-1.906, -3.346, -8.463], [-4.068, -0.017, -8.414], [1.97, -9.866, -8.427], [-5.712, -3.282, -8.346], [-1.87, -10.014, -8.336], [-3.862, -6.725, -8.098], [-0.05, -6.6, -8.113], [-0.122, 0.005, -7.923], [1.735, -12.124, -7.555], [-3.808, -2.213, -7.524], [0.03, -8.88, -7.492], [-0.005, -2.297, -7.469], [-5.774, -5.496, -7.462], [-1.974, -5.48, -7.422], [-3.8, -8.953, -7.43], [-1.976, -12.181, -7.401], [0.0, -2.221, -5.104], [1.923, -12.214, -5.104], [0.0, -8.883, -5.104], [-3.846, -2.221, -5.104], [-1.923, -12.214, -5.104], [-3.846, -8.883, -5.104], [-5.77, -5.552, -5.104], [-1.923, -5.552, -5.104], [-5.77, -1.11, -4.318], [-3.846, -11.104, -4.318], [1.923, -7.773, -4.318], [-1.923, -1.11, -4.318], [0.0, -11.104, -4.318], [-1.923, -7.773, -4.318], [-3.846, -4.442, -4.318], [0.0, -4.442, -4.318], [-5.77, -1.11, -1.963], [-3.846, -11.104, -1.963], [1.923, -7.773, -1.963], [-1.923, -1.11, -1.963], [0.0, -11.104, -1.963], [-1.923, -7.773, -1.963], [-3.846, -4.442, -1.963], [0.0, -4.442, -1.963], [-3.846, 0.0, -1.178], [-1.923, -9.993, -1.178], [-3.846, -6.662, -1.178], [0.0, 0.0, -1.178], [1.923, -9.993, -1.178], [0.0, -6.662, -1.178], [-1.923, -3.331, -1.178], [-5.77, -3.331, -1.178], [-3.846, 0.0, 1.178], [-1.923, -9.993, 1.178], [-3.846, -6.662, 1.178], [0.0, 0.0, 1.178], [1.923, -9.993, 1.178], [0.0, -6.662, 1.178], [-1.923, -3.331, 1.178], [-5.77, -3.331, 1.178], [1.923, -12.214, 1.963], [0.0, -8.883, 1.963], [-1.923, -5.552, 1.963], [-1.923, -12.214, 1.963], [-3.846, -8.883, 1.963], [-5.77, -5.552, 1.963], [0.0, -2.221, 1.963], [-3.846, -2.221, 1.963], [1.923, -12.214, 4.318], [0.0, -8.883, 4.318], [-1.923, -5.552, 4.318], [-1.923, -12.214, 4.318], [-3.846, -8.883, 4.318], [-5.77, -5.552, 4.318], [0.0, -2.221, 4.318], [-3.846, -2.221, 4.318], [-3.846, -11.104, 5.104], [1.923, -7.773, 5.104], [0.0, -4.442, 5.104], [0.0, -11.104, 5.104], [-1.923, -7.773, 5.104], [-3.846, -4.442, 5.104], [-5.77, -1.11, 5.104], [-1.923, -1.11, 5.104], [-3.841, -11.143, 7.367], [-0.009, -4.547, 7.423], [0.002, -11.172, 7.428], [-5.706, -1.084, 7.443], [-3.875, -4.488, 7.432], [-1.909, -7.709, 7.48], [-1.902, -1.083, 7.57], [1.952, -7.798, 7.572], [-1.927, -9.978, 8.042], [-5.822, -3.322, 8.115], [-1.92, -3.398, 8.128], [1.931, -10.109, 8.201], [-3.738, -13.306, 8.292], [-3.831, -6.635, 8.421], [-0.004, -13.32, 8.442], [0.036, -6.717, 8.453], [1.542, -5.438, 10.326], [-2.24, -9.96, 10.319], [-6.112, -2.798, 10.363], [2.027, -11.079, 10.366], [-3.565, -12.193, 10.418], [-1.885, -3.952, 10.388], [-3.82, -5.789, 10.799], [-0.057, -12.861, 10.88], [-0.238, -7.081, 10.903], [-4.116, -8.635, 10.991], [-3.874, -2.608, 11.043], [-0.214, -1.304, 11.018], [-0.008, -10.339, 11.385], [-1.828, -11.57, 12.127], [2.142, -12.959, 12.17], [0.469, -5.546, 12.176], [-1.753, -5.591, 12.156], [-5.582, -7.069, 12.181], [-5.522, -4.148, 12.231], [-3.32, -1.056, 12.204], [-3.332, -7.109, 12.236], [-3.353, -4.174, 12.276], [-1.707, -8.602, 12.202], [0.5, -8.531, 12.236], [-5.55, -1.175, 12.206], [-3.365, -13.032, 12.234], [0.501, -2.778, 12.264], [-3.385, -10.105, 12.287], [-1.717, -2.653, 12.285], [2.156, -9.966, 12.392], [1.497, -11.529, 13.595], [-2.324, -13.013, 13.622], [1.523, -5.608, 13.627], [-2.311, -1.124, 13.624], [-2.302, -7.081, 13.634], [-2.32, -10.054, 13.654], [-6.146, -2.643, 13.655], [-2.295, -4.149, 13.666], [1.506, -8.507, 13.671], [-3.928, -2.635, 13.728], [-0.091, -1.174, 13.695], [-0.104, -13.004, 13.711], [-3.942, -8.549, 13.718], [-0.092, -4.133, 13.737], [-3.976, -11.52, 13.74], [-3.941, -5.621, 13.761], [-0.101, -7.063, 13.735], [-0.111, -10.031, 13.766], [0.52, -11.529, 15.091], [-1.721, -11.526, 15.088], [2.128, -12.998, 15.092], [-5.561, -1.16, 15.104], [-3.325, -1.155, 15.109], [-3.316, -4.122, 15.131], [-3.324, -13.015, 15.115], [-1.722, -8.569, 15.12], [-1.712, -5.606, 15.129], [0.528, -2.645, 15.124], [-1.714, -2.638, 15.116], [-5.554, -4.124, 15.118], [0.533, -5.598, 15.126], [-3.313, -7.083, 15.136], [-5.563, -7.073, 15.121], [-3.328, -10.048, 15.129], [0.507, -8.549, 15.135], [2.118, -10.042, 15.128], [-2.323, -10.047, 16.567], [1.526, -8.558, 16.568], [-2.32, -13.007, 16.558], [1.522, -11.528, 16.554], [-6.162, -2.639, 16.568], [-2.316, -1.16, 16.556], [1.528, -5.598, 16.572], [-2.315, -4.118, 16.572], [-2.314, -7.085, 16.574], [-0.099, -10.052, 16.555], [-3.943, -8.563, 16.553], [-0.095, -13.004, 16.542], [-3.941, -11.525, 16.557], [-3.937, -2.642, 16.559], [-0.092, -1.167, 16.553], [-3.937, -5.597, 16.559], [-0.089, -4.12, 16.555], [-0.092, -7.077, 16.554], [-3.339, -10.042, 18.008], [0.508, -8.56, 18.008], [-3.335, -13.012, 18.004], [0.507, -11.528, 18.0], [0.517, -2.64, 18.016], [-3.336, -1.158, 18.006], [0.515, -5.6, 18.019], [-3.329, -4.119, 18.016], [-3.337, -7.08, 18.016], [2.129, -10.042, 17.998], [-1.716, -8.562, 18.012], [2.133, -13.011, 17.998], [-1.716, -11.526, 18.003], [-1.711, -2.637, 18.008], [-5.557, -1.16, 18.007], [-1.71, -5.6, 18.017], [-5.555, -4.117, 18.019], [-5.559, -7.08, 18.013], [-2.323, -10.044, 19.446], [1.534, -8.563, 19.45], [-2.313, -13.011, 19.45], [1.523, -11.526, 19.441], [-6.157, -2.64, 19.468], [-2.316, -1.161, 19.457], [1.536, -5.6, 19.469], [-2.321, -4.119, 19.46], [-2.316, -7.081, 19.46], [-0.095, -10.043, 19.458], [-3.94, -8.565, 19.463], [-0.092, -13.006, 19.463], [-3.943, -11.529, 19.453], [-3.937, -2.642, 19.469], [-0.09, -1.163, 19.471], [-3.938, -5.6, 19.47], [-0.088, -4.12, 19.475], [-0.089, -7.081, 19.474]]}}], "run_times": ["structure search with the learned potential PET-MAD, 8 runs (230 to 282 atoms): 959 to 2,169 s each on 16 vCPUs (AMD EPYC, Intel Xeon).", "r²SCAN relaxation in our DFT code (280 atoms): 239 s on 16 vCPUs (AMD EPYC).", "r²SCAN single point in our DFT code (280 atoms): 1,854 s on 16 vCPUs (AMD EPYC)."]}